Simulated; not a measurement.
{"formula": "Sc3PbC", "space_group": "Pm-3m", "property": "Raman spectrum", "method": {"name": "harmonic modes at Γ, from force constants by perturbation theory in r²SCAN", "program": "The DFT code, with our own scripts for the modes and their symmetries", "known_error": "In our tests on 8 metals, half of 23 measured Raman lines were met within 2.1%, but three were 13 to 15% off."}, "notes": ["The k-points can move a metal's low modes far: in our tests a denser mesh raised one by half in one metal, and made a large imaginary one real in another.", "The vibrations are calculated without spin–orbit coupling, which can shift them with such heavy atoms."], "values": {"lines_allowed_by_symmetry": 0, "strongest_line_cm-1": null, "strongest_line_percent_of_area": null, "strongest_line_efficiency_1e-9_per_cm_per_sr": 0, "total_efficiency_1e-9_per_cm_per_sr": 0, "lines": [], "optical_modes_by_where_symmetry_allows_them": {"infrared": "3T1u", "neither Raman nor infrared": "T2u"}}, "structure": {"cell": {"a": 4.546}, "sites": [["Sc", "3c", 0, 0.5, 0.5], ["Pb", "1a", 0, 0, 0], ["C", "1b", 0.5, 0.5, 0.5]], "relaxed_in": "r²SCAN", "starting_structure": "a calculated one from the Materials Project"}, "ground_state": {"method": "r²SCAN", "program": "dft", "energy_above_hull_meV_per_atom": 0, "magnetic_order": "none"}, "notes_on_the_results": {"notes": ["There is no first-order Raman line. Weaker scattering by pairs of phonons isn't calculated.", "A separate calculation of its harmonic spectrum, by frozen waves, found no imaginary mode at its own wavevectors."]}, "run_times": {"this_property": ["r²SCAN DFPT Γ-point phonons with their ground state (5 atoms, 11×11×11 k-mesh): 3.0 min on 16 vCPUs (Intel Xeon)."]}}